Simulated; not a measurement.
{"formula": "VSn4", "space_group": "Im-3m", "property": "altermagnetism and spin splitting", "method": {"name": "r²SCAN", "program": "dft", "known_error": "Its classing of a given order agreed with a second analysis for all 137 antiferromagnets in our tests, so it is as sure as the calculated order and structure."}, "notes": ["In the calculated order, spins are opposed in all of the V–V pairs at 5.50 Å and in none at 6.35 Å. The real crystal's pattern can be another.", "The values leave out spin–orbit coupling.", "The remaining notes are on the crystal's structure and ground state.", "r²SCAN puts grey tin, the reference for Sn, about 0.1 eV per atom too far below white tin, the metal (against the real difference in Mehl et al., arXiv:2010.07168). So a metal's formation energy can be about 0.1 eV too high for each Sn atom, as our fit to measured intermetallics also finds, with a wide scatter. That changes its energy above the hull only where elemental Sn is a competing phase.", "r²SCAN can give a metal moments that are too large, or that the real one lacks, and can choose the wrong order."], "caution": "The crystal's structure or ground state is in some doubt; see the notes after the results.", "structure": {"cell": {"a": 6.346}, "sites": [["V", "2a", 0, 0, 0], ["Sn", "8c", 0.25, 0.25, 0.25]], "relaxed_in": "r²SCAN", "starting_structure": "a calculated one from the Alexandria database"}, "values": {"is_altermagnet": false, "largest_spin_moment_within_a_sphere_μB": 2.0}, "ground_state": {"method": "r²SCAN", "program": "dft", "energy_above_hull_meV_per_atom": 81, "magnetic_order": "antiferromagnetic"}, "notes_on_the_results": {"notes": ["It isn't an altermagnet, since a translation takes one spin's atoms to the other's, which makes the two spins' bands the same at every k-point. None of the orders that were searched is one.", "The remaining notes are on the crystal's structure and ground state.", "The crystal's relaxation moved far from the starting structure.", "The crystal's relaxation began in space group I-42m with 5 atoms in the primitive cell, and ended within 0.03 Å of the higher symmetry of space group Im-3m."]}}